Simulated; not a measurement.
{"material": "amorphous SiO₂/largely crystalline HfO₂ with an oxide layer of 75% Ba and 25% Po", "family": "dipole layers between amorphous silica and largely crystalline hafnia", "design": {"dopant": "Ba", "codopant": "Po", "share": 25}, "added_cations_1e14_per_cm2": {"Ba": 5.44, "Po": 1.81}, "method": "Learned potentials made this structure. NEP89 quenched the two films, and PET-MAD relaxed them, and then, with every mass set to 25 u, melted the middle of the stack at 5000 K, held it at 3200 K for 4.5 ps, cooled it to 1400 K in 9 ps and then to 100 K, and relaxed it. r²SCAN at 500 eV (PAW, Γ point, dipole correction) then relaxed it for up to 12 steps, towards 0.12 eV/Å. Atoms tagged 0 stayed where the potentials put them, and those tagged 2 moved as one body. The undoped stacks' and crystalline oxides' values were calculated beforehand in the DFT code, with the same PAW files. A threshold shift is the vacuum step of a blank, which is the same stack with a layer of HfO₂, less this stack's.", "check_against_measurements": "This method missed its check: for six elements, differences between mean shifts were 0.32 V off, where 0.25 was allowed and predicting no change gives 0.44. That supports a large change's direction, and not its size. The other quantities are unchecked. No measured shift was compared for Ba. No measured shift was compared for Po.", "limits": "There is no silicon channel, gate metal or fixed charge, and the layer was put at the interface by hand. The potentials have no explicit long-range electrostatics. PET-MAD's energies favour large dipoles more than r²SCAN's do, so it probably exaggerates differences between layers. The slab's free faces can set its gap. The melt's height is fixed by an assumed volume for each oxide, which the added thickness mostly repeats.", "note": "This is one small glass. Its step scatters from glass to glass by 0.6 to 1.2 V, depending on the layer, so only the mean of many is a prediction. A state's shares are as the DFT code divides it among the atoms, and another division would give other shares.", "zero_of_the_shifts": "The blank only adds HfO₂ to HfO₂, which should shift nothing, yet its vacuum step lies 0.26 ± 0.05 V from that of the stack with no layer, for an unknown cause. So the zero of these shifts is unsure by about that much, and those from the blank were mostly more negative than the measured ones.", "threshold_shift_of_all_cells_V": {"mean": -1.208, "standard_error": 0.083, "cells": 128, "mean_from_the_stack_with_no_layer": -0.944}, "r2SCAN": {"vacuum_step_hafnia_less_silica_eV": -0.808, "slab_gap_eV": 2.765, "highest_filled_state_shares": {"O": 0.94, "Si": 0.04, "Hf": 0.0, "Ba": 0.02, "Po": 0.0}, "lowest_empty_state_shares": {"O": 0.47, "Si": 0.01, "Hf": 0.04, "Ba": 0.05, "Po": 0.44}, "threshold_shift_V": -0.468, "largest_force_left_eV_per_angstrom": 0.084, "dopants": {"Ba": {"effective_coordination_number": 6.09, "oxygen_bond_angstrom": 2.745, "share_of_its_oxygens_on_Si": 0.48, "share_of_its_oxygens_on_Hf": 0.58}, "Po": {"effective_coordination_number": 3.51, "oxygen_bond_angstrom": 2.071, "share_of_its_oxygens_on_Si": 0.29, "share_of_its_oxygens_on_Hf": 0.57}}, "Si_O_Si_bridges": 43, "oxygens_on_one_Si": 10, "O_O_bonds": 0}, "structure_from_the_learned_potentials": {"cell_angstrom": [10.5, 10.5, 30.0], "elements": "O O O O O O Si O Si Si Si O O O O O Si Si Si O O O O O O Si Si Si O O O Si O O O O Si O O O O Si O O O O Si Si O O Si Si O O Si O O O O O Si Si Si Si O O O Si O O O Si O O Hf O O Hf Hf Hf O O O Hf O O O O Hf O O O Hf O O Hf O O O O Hf O Hf O O Hf O O O O O O Hf Hf Hf O Hf Hf O O O Hf Hf O Hf O O O Hf O Hf O O O O O O O O Hf Hf O O Hf O Ba Ba O Ba O O O O Po Ba O O Po O O Ba Ba", "tags": "010001100100101110101101100111011110100001101111011100001100000110101010222211121121122122122121222111221222211122111111122211121211212121222211111111111111111111", "positions_angstrom": [[2.609, 7.785, 8.412], [7.366, 4.473, 10.925], [5.663, 5.964, 8.629], [4.306, 8.141, 6.464], [8.296, 1.01, 6.301], [9.379, 5.873, 11.765], [10.362, 3.277, 13.77], [8.242, 5.737, 7.624], [5.286, 4.387, 8.563], [8.851, 4.325, 11.334], [10.488, 8.053, 6.578], [6.395, 3.799, 7.554], [3.401, 2.805, 11.703], [2.153, 3.563, 5.844], [5.124, 3.708, 10.024], [1.243, 9.756, 9.649], [2.335, 3.997, 11.958], [8.825, 5.439, 6.138], [1.224, 8.177, 9.259], [3.838, 4.085, 7.901], [4.967, 1.058, 10.412], [3.046, 5.235, 12.773], [0.274, 1.742, 6.134], [7.661, 10.407, 12.727], [4.555, 1.876, 14.636], [6.728, 1.001, 6.631], [0.624, 3.317, 6.378], [7.452, 0.066, 14.33], [8.055, 7.008, 9.752], [8.845, 8.424, 11.662], [6.477, 1.127, 8.259], [5.853, 0.168, 9.4], [1.276, 3.329, 12.967], [7.063, 9.939, 10.224], [5.838, 2.64, 12.381], [6.797, 8.0, 7.648], [0.682, 3.446, 9.545], [1.538, 8.068, 6.06], [9.853, 0.628, 8.328], [2.889, 5.972, 6.389], [6.051, 10.086, 6.207], [2.938, 6.815, 13.69], [1.007, 1.876, 9.87], [4.785, 4.361, 5.484], [5.502, 5.08, 18.594], [1.723, 4.325, 10.468], [4.856, 2.509, 11.1], [0.182, 0.496, 9.703], [9.567, 6.902, 5.84], [9.717, 3.805, 10.072], [8.264, 9.924, 11.338], [9.348, 7.155, 10.759], [9.976, 4.324, 5.808], [4.895, 9.647, 8.529], [7.15, 6.618, 8.441], [6.222, 2.207, 5.647], [6.144, 9.773, 14.857], [4.504, 7.074, 13.969], [7.487, 4.775, 5.375], [0.604, 3.731, 7.933], [3.409, 4.463, 6.367], [5.507, 8.925, 7.21], [6.265, 3.812, 5.933], [5.88, 2.594, 14.028], [4.064, 9.448, 17.585], [0.049, 7.833, 8.23], [9.172, 3.445, 12.66], [2.859, 7.511, 6.829], [0.451, 7.359, 10.456], [9.984, 9.557, 6.229], [10.152, 1.851, 14.496], [9.77, 0.587, 6.722], [8.908, 3.6, 22.611], [1.915, 8.851, 22.618], [7.159, 10.265, 23.096], [3.659, 1.205, 24.625], [0.161, 4.757, 20.977], [4.574, 0.293, 15.959], [10.296, 0.708, 19.175], [5.41, 2.352, 24.199], [8.998, 9.718, 18.847], [1.905, 7.668, 12.872], [3.664, 8.896, 24.576], [2.616, 8.153, 16.692], [2.316, 7.603, 18.846], [1.912, 6.13, 22.808], [7.161, 6.456, 24.62], [4.838, 7.131, 20.121], [7.16, 5.015, 23.095], [1.911, 3.602, 22.614], [8.46, 6.99, 19.038], [5.413, 3.598, 22.612], [3.66, 10.264, 23.1], [6.534, 8.676, 18.741], [8.91, 8.849, 22.614], [6.696, 6.257, 19.723], [0.162, 6.456, 24.623], [5.409, 0.878, 22.811], [7.161, 1.206, 24.621], [8.317, 1.858, 19.346], [1.912, 3.686, 20.406], [3.925, 6.579, 17.059], [8.909, 2.353, 24.196], [3.662, 3.647, 24.57], [3.512, 4.863, 20.89], [1.913, 7.6, 24.2], [1.911, 0.879, 22.81], [0.16, 1.207, 24.623], [3.662, 6.454, 24.621], [0.264, 2.345, 20.209], [7.288, 10.096, 20.968], [9.246, 4.425, 18.567], [0.16, 10.266, 23.099], [3.661, 5.015, 23.094], [8.821, 8.536, 20.55], [7.137, 7.553, 21.164], [3.44, 0.505, 18.876], [5.514, 8.989, 20.529], [7.361, 4.712, 20.841], [6.41, 0.829, 17.015], [8.79, 9.957, 15.101], [5.411, 7.602, 24.196], [1.911, 2.352, 24.198], [0.16, 8.897, 24.574], [3.615, 5.985, 18.965], [10.307, 1.089, 17.158], [10.296, 4.427, 14.877], [8.91, 0.876, 22.808], [1.638, 8.736, 20.434], [5.409, 8.85, 22.612], [7.147, 0.142, 18.652], [3.601, 1.6, 17.223], [5.411, 6.127, 22.806], [8.728, 6.225, 16.434], [7.158, 8.898, 24.571], [3.54, 9.678, 20.822], [7.161, 3.649, 24.572], [5.362, 0.445, 19.582], [0.158, 3.648, 24.57], [0.16, 5.016, 23.096], [8.911, 7.602, 24.199], [8.911, 6.128, 22.808], [0.042, 10.058, 20.962], [9.129, 3.577, 20.412], [1.568, 10.2, 18.938], [10.294, 6.994, 14.174], [5.748, 5.601, 12.29], [3.041, 2.089, 20.05], [5.477, 2.94, 20.205], [7.196, 1.687, 14.46], [2.215, 6.561, 15.177], [0.586, 8.554, 16.49], [6.049, 4.079, 14.626], [0.288, 0.03, 15.51], [6.16, 7.384, 16.102], [9.551, 0.291, 10.855], [2.179, 4.572, 18.594], [9.998, 6.258, 17.972], [0.073, 7.529, 20.424], [2.954, 9.671, 15.385], [8.31, 3.272, 16.335], [3.24, 4.062, 15.911]]}, "structure_after_r2SCAN": {"cell_angstrom": [10.5, 10.5, 30.0], "elements": "O O O O O O Si O Si Si Si O O O O O Si Si Si O O O O O O Si Si Si O O O Si O O O O Si O O O O Si O O O O Si Si O O Si Si O O Si O O O O O Si Si Si Si O O O Si O O O Si O O Hf O O Hf Hf Hf O O O Hf O O O O Hf O O O Hf O O Hf O O O O Hf O Hf O O Hf O O O O O O Hf Hf Hf O Hf Hf O O O Hf Hf O Hf O O O Hf O Hf O O O O O O O O Hf Hf O O Hf O Ba Ba O Ba O O O O Po Ba O O Po O O Ba Ba", "tags": "010001100100101110101101100111011110100001101111011100001100000110101010222211121121122122122121222111221222211122111111122211121211212121222211111111111111111111", "positions_angstrom": [[2.609, 7.785, 8.412], [7.329, 4.553, 10.828], [5.663, 5.964, 8.629], [4.306, 8.141, 6.464], [8.296, 1.01, 6.301], [9.369, 5.879, 11.714], [10.303, 3.195, 13.667], [8.242, 5.737, 7.624], [5.286, 4.387, 8.563], [8.79, 4.355, 11.304], [10.488, 8.053, 6.578], [6.395, 3.799, 7.554], [3.357, 2.813, 11.652], [2.153, 3.563, 5.844], [5.105, 3.697, 10.003], [1.227, 9.756, 9.649], [2.266, 3.983, 11.886], [8.825, 5.439, 6.138], [1.225, 8.178, 9.261], [3.838, 4.085, 7.901], [4.946, 1.048, 10.4], [2.902, 5.204, 12.772], [0.274, 1.742, 6.134], [7.593, 10.384, 12.708], [4.414, 2.043, 14.537], [6.728, 1.001, 6.631], [0.624, 3.317, 6.378], [7.235, 0.084, 14.283], [8.066, 7.052, 9.723], [8.854, 8.437, 11.644], [6.477, 1.127, 8.259], [5.849, 0.168, 9.396], [1.14, 3.245, 12.751], [7.057, 9.931, 10.208], [5.8, 2.685, 12.327], [6.797, 8.0, 7.648], [0.659, 3.436, 9.537], [1.538, 8.068, 6.06], [9.853, 0.628, 8.328], [2.889, 5.972, 6.389], [6.051, 10.086, 6.207], [2.816, 6.833, 13.589], [1.007, 1.873, 9.864], [4.785, 4.361, 5.484], [5.253, 5.139, 18.454], [1.719, 4.358, 10.384], [4.813, 2.506, 11.068], [0.17, 0.499, 9.709], [9.567, 6.902, 5.84], [9.7, 3.755, 10.108], [8.247, 9.93, 11.331], [9.35, 7.173, 10.73], [9.976, 4.324, 5.808], [4.895, 9.647, 8.529], [7.15, 6.618, 8.441], [6.222, 2.207, 5.647], [5.859, 9.846, 14.714], [4.376, 7.093, 13.87], [7.487, 4.775, 5.375], [0.604, 3.731, 7.933], [3.409, 4.463, 6.367], [5.507, 8.925, 7.21], [6.265, 3.812, 5.933], [5.792, 2.685, 13.972], [3.827, 9.557, 17.408], [0.049, 7.833, 8.23], [9.029, 3.544, 12.698], [2.859, 7.511, 6.829], [0.452, 7.342, 10.436], [9.984, 9.557, 6.229], [10.063, 1.721, 14.259], [9.77, 0.587, 6.722], [8.633, 3.685, 22.422], [1.64, 8.936, 22.429], [6.883, 10.35, 22.907], [3.383, 1.29, 24.436], [-0.112, 4.849, 20.79], [4.297, 0.408, 15.799], [10.036, 0.795, 18.996], [5.135, 2.437, 24.01], [8.722, 9.832, 18.642], [1.815, 7.681, 12.736], [3.388, 8.981, 24.387], [2.4, 8.234, 16.568], [2.075, 7.673, 18.693], [1.636, 6.214, 22.619], [6.886, 6.54, 24.432], [4.585, 7.21, 19.943], [6.884, 5.099, 22.906], [1.635, 3.686, 22.425], [8.156, 7.112, 18.777], [5.138, 3.683, 22.423], [3.384, 10.349, 22.911], [6.258, 8.789, 18.564], [8.634, 8.934, 22.426], [6.444, 6.344, 19.551], [-0.114, 6.54, 24.434], [5.133, 0.962, 22.622], [6.885, 1.291, 24.432], [8.056, 1.956, 19.148], [1.634, 3.78, 20.223], [3.744, 6.711, 16.931], [8.634, 2.437, 24.007], [3.386, 3.732, 24.381], [3.237, 4.951, 20.704], [1.637, 7.685, 24.012], [1.635, 0.964, 22.621], [-0.116, 1.292, 24.434], [3.387, 6.538, 24.432], [0.0, 2.433, 20.028], [7.015, 10.191, 20.77], [8.989, 4.542, 18.432], [-0.115, 10.351, 22.91], [3.385, 5.099, 22.906], [8.534, 8.638, 20.345], [6.874, 7.646, 20.979], [3.162, 0.603, 18.706], [5.229, 9.076, 20.342], [7.1, 4.806, 20.667], [6.08, 0.945, 16.87], [8.484, 9.966, 15.163], [5.136, 7.686, 24.008], [1.635, 2.437, 24.01], [-0.116, 8.982, 24.385], [3.382, 6.053, 18.792], [10.178, 1.167, 16.981], [10.45, 4.259, 14.861], [8.635, 0.961, 22.619], [1.366, 8.819, 20.25], [5.133, 8.934, 22.423], [6.865, 0.253, 18.486], [3.269, 1.681, 17.041], [5.136, 6.211, 22.617], [8.629, 6.23, 16.23], [6.882, 8.983, 24.382], [3.258, 9.759, 20.63], [6.885, 3.734, 24.384], [5.078, 0.545, 19.42], [-0.118, 3.733, 24.381], [-0.115, 5.101, 22.907], [8.636, 7.686, 24.01], [8.636, 6.213, 22.62], [-0.235, 10.14, 20.769], [8.86, 3.657, 20.242], [1.304, 10.266, 18.757], [10.184, 6.915, 14.101], [5.635, 5.617, 12.228], [2.766, 2.188, 19.853], [5.206, 3.034, 20.035], [7.054, 1.709, 14.403], [2.055, 6.634, 15.065], [0.355, 8.51, 16.423], [6.085, 4.166, 14.506], [0.042, -0.035, 15.407], [6.02, 7.461, 16.015], [9.53, 0.31, 10.858], [1.891, 4.673, 18.406], [9.768, 6.36, 17.865], [-0.219, 7.625, 20.162], [2.594, 9.82, 15.256], [8.203, 3.362, 16.191], [2.711, 4.037, 15.784]]}, "run_times": ["melt and quench of 2 cells with the learned potential PET-MAD, 64 runs (162 atoms): 1,970 to 12,846 s each on 4 vCPUs (AMD EPYC, Intel Xeon).", "r²SCAN relaxation, 128 runs (162 atoms): 371 to 2,532 s each on 16 vCPUs (AMD EPYC, Intel Xeon).", "HSE06 single point, 4 runs (162 atoms): 584 to 1,464 s each on 16 vCPUs (AMD EPYC, Intel Xeon)."]}